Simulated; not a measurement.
{"formula": "La3CoAlS7", "space_group": "P6_3", "property": "surface energy and band edges", "of": {"face": "(1 0 -1 0)", "terminations": ["S, with 2 Co at 0.78 Å beneath it as cut", "S, with LaS at 0.36 Å beneath it as cut"]}, "method": {"name": "r²SCAN on a slab, with HSE06 for the band edges that are marked so", "program": "dft", "known_error": "Magnets with a gap are untested, and on ten faces of other crystals ionisation energies were on average 0.8 eV too low in r²SCAN and 0.4 eV off in HSE06, and up to 1.7 and 1.1 too low."}, "notes": ["The slab was started in the crystal's magnetic order, and no other was tried at the face.", "The band edges are the crystal's own, and leave out the face's states in the gap, which either side may hold.", "The moments are sizes, for each element's outermost atoms, however deep those lie. Each is within a sphere whose radius is about 0.4 of its atom's shortest bond, so a change in that bond at the face changes the value by that alone.", "The cut parts a slightly buckled plane of atoms, and a face that ends in the whole plane can have very different values.", "The slab's two sides differ, so its energy and stress are their means, and any pair of numbers is in the order of the terminations.", "The slab's atoms weren't shaken in DFT, so any distortion that orders the orbitals at the face may have been missed. In our tests with a U on six faces whose ions have a choice of orbitals, shaking lowered two surface energies, by 12 and 23%.", "The slab is bare and stoichiometric. A learned potential (PET-OMat) chose its cut and starting positions, from which r²SCAN relaxed it, with its middle held. A reconstruction may have been missed.", "The remaining notes are on the crystal's structure and ground state.", "r²SCAN can choose the wrong magnetic order, or give one to a crystal that really has none."], "caution": "Some of these results are doubtful; see the notes after them.", "structure": {"cell": {"a": 10.153, "c": 6.127}, "sites": [["La", "6c", 0.1438, 0.3742, 0], ["Co", "2a", 0, 0, 0.292], ["Al", "2b", "1/3", "2/3", 0.4225], ["S", "2b", "1/3", "2/3", 0.7845], ["S", "6c", 0.0891, 0.2271, 0.5612], ["S", "6c", 0.1003, 0.5792, 0.2786]], "relaxed_in": "r²SCAN", "starting_structure": "a calculated one from the Materials Project", "slab": {"atoms": 144, "thickness_A": 26.4, "surface_cell": {"a": 10.15, "b": 12.26, "gamma": 90.0}}}, "values": {"mean_surface_energy_J_per_m2": 0.77, "ionisation_energy_eV": [6.2, 5.44], "electron_affinity_eV": [5.37, 4.61], "ionisation_energy_hse06_eV": [6.94, 6.12], "electron_affinity_hse06_eV": [4.35, 3.52], "filled_surface_states_above_valence_top_eV": 0.45, "mean_tensile_surface_stress_averaged_over_directions_N_per_m": 0.4, "outer_atoms_move_out_from_slab_middle_A": [{"S": -0.02}, {"S": -0.08}], "moment_within_spheres_of_topmost_atoms_μB": [{"Co": 2.17}, {"Co": 2.43}], "their_moment_within_spheres_in_the_crystal_μB": [{"Co": 2.44}, {"Co": 2.44}]}, "ground_state": {"method": "r²SCAN", "program": "dft", "energy_above_hull_meV_per_atom": 7, "magnetic_order": "antiferromagnetic"}, "notes_on_the_results": {"notes": ["Those differ slightly, which adds to the error of any difference between the runs, and can by itself fail a check.", "The surface stress isn't converged with thickness: a thinner slab gives 0.6 N/m.", "The cut breaks 11.3 La–S (2.90 to 3.07 Å) and 6.4 Co–S (2.45 to 2.62 Å) bonds per nm², besides 1.6 La–S (3.69 Å) contacts, for the two new faces together.", "Another cut of this face gives 0.67 J/m², as the mean of its two sides.", "The remaining notes are on the crystal's structure and ground state.", "In its magnetic order, a distortion shifts atoms by up to 0.04 Å, which is averaged out in the structure that is given.", "Without a U, the gap in r²SCAN of a compound with moments on an open d shell can be several times too narrow."]}, "run_times": {"this_property": ["The learned potential PET-OMat, first guess at the structure, which DFT may not use (48 atoms): 9 s on 4 vCPUs (Intel Xeon).", "The learned potential PET-OMat, screening and relaxations of candidate slabs, 6 runs: from 8 s (at most 96 atoms) to 7.3 min (at most 200 atoms, 9 faces) on 16 vCPUs, summing to 18 min.", "r²SCAN single point (240 atoms, 4 k-points, spin-polarised, cell with vacuum): 12 min on 32 vCPUs (Intel Xeon).", "r²SCAN single point, 17 runs (spin-polarised): from 32 s (48 atoms, 3×3×3 k-mesh) to 13 min (144 atoms, 9 k-points, cell with vacuum) on 16 vCPUs (AMD EPYC), summing to 93 min.", "r²SCAN single point, out of memory (240 atoms, 16 k-points, spin-polarised, cell with vacuum): 14 s on 16 vCPUs (AMD EPYC).", "r²SCAN relaxation in a fixed cell, 5 runs (spin-polarised, cell with vacuum): from 3.0 min (96 atoms, 16 k-points, 2 steps) to 15 min (96 atoms, 6 k-points, 8 steps) on 16 vCPUs (AMD EPYC), summing to 32 min.", "r²SCAN relaxation in a fixed cell, 2 runs (144 atoms, 6 k-points, spin-polarised, cell with vacuum): 9.3 min (6 steps) and 10 min (8 steps) on 32 vCPUs (AMD EPYC).", "r²SCAN single point with band energies, 5 runs (spin-polarised): from 18 s (48 atoms, 9 k-points, bands at 1 k-point) to 22 min (144 atoms, 9 k-points, bands at 14 k-points, cell with vacuum) on 16 vCPUs (AMD EPYC), summing to 45 min.", "HSE06 single point with band energies (48 atoms, 9 k-points, bands at 1 k-point, spin-polarised): 84 s on 32 vCPUs (AMD EPYC).", "HSE06 single point, 2 runs (96 atoms, 4 k-points, spin-polarised, cell with vacuum): 18 to 24 min each on 32 vCPUs (Intel Xeon).", "HSE06 single point (48 atoms, 4 k-points, spin-polarised, cell with vacuum): 7.0 min on 16 vCPUs (AMD EPYC).", "r²SCAN single point, with its SCF unconverged (96 atoms, 9 k-points, spin-polarised, cell with vacuum): 33 min on 16 vCPUs (AMD EPYC).", "r²SCAN single point, with its SCF unconverged (96 atoms, 36 k-points, spin-polarised, cell with vacuum): 59 min on 32 vCPUs (Intel Xeon).", "r²SCAN single point, 2 runs (96 atoms, spin-polarised, cell with vacuum): 1.7 h (9 k-points) and 2.2 h (36 k-points) on 32 vCPUs.", "Together these used 257 vCPU-hours.", "These runs were for 5 cuts of its faces together."]}}